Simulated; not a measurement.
{"formula": "SrZr4(AsO4)6", "space_group": "R-3", "property": "point defect", "of": {"defect": "O vacancy", "site": ["O", "18f", 0.0131, 0.1811, 0.0862]}, "method": {"name": "r²SCAN supercell at one k-point, searched from several starting structures in PBEsol, corrected for its size, and set against HSE06's band edges", "program": "VASP 6.6.1, with our DFT code for the band edges and the permittivity, and pydefect 0.10.1 for the correction", "known_error": "Seven anion vacancies' levels were 0.6 eV from measured ones on average; formation energies were 0.5 eV off for Schottky and Frenkel pairs, nearly all in halides, and a like calculation of neutral oxygen vacancies was 0.8 eV off."}, "notes": ["The remaining notes are on the crystal's structure and ground state.", "The gap in r²SCAN is typically 20 to 30% too narrow, by our tests."], "caution": "Some of these results are doubtful; see the notes after them.", "values": {"host_band_gap_eV": 6.4, "stable_charges": [2, 0], "further_charges_may_be_stable": true, "transition_levels": [{"charges": "+2/0", "above_valence_band_eV": 2.59, "below_conduction_band_eV": 3.81}], "formation_energy_with_fermi_level_at_valence_band_top_eV": {"+2": -3.81, "+1": -0.57, "0": 1.37}, "formation_energy_with_fermi_level_in_mid_gap_eV": 1.37, "growth_for_these_energies": {"favours_the_defect": "most", "chemical_potentials_from_elements_at_0_K_eV": {"O": -1.64}, "in_equilibrium_with": ["solid SrAs₂O₆ from the Materials Project", "solid As₂O₃ from the Materials Project", "solid ZrO₂ from the Materials Project"]}, "opposite_growth": {"chemical_potentials_from_elements_at_0_K_eV": {"O": -1.1}, "in_equilibrium_with": ["O₂ gas at 1000 K and 1 bar"], "adds_to_formation_energy_eV": 0.54}}, "structure": {"cell": {"a": 8.992, "c": 24.056}, "sites": [["Sr", "3a", 0, 0, 0], ["Zr", "6c", 0, 0, 0.1469], ["Zr", "6c", 0, 0, 0.3561], ["As", "18f", 0.0073, 0.287, 0.7477], ["O", "18f", 0.0131, 0.1811, 0.0862], ["O", "18f", 0.0019, 0.8111, 0.192], ["O", "18f", 0.0727, 0.2191, 0.4016], ["O", "18f", 0.0805, 0.216, 0.696]], "relaxed_in": "r²SCAN", "starting_structure": "a calculated one from the Materials Project"}, "ground_state": {"method": "r²SCAN", "program": "our DFT code", "energy_above_hull_meV_per_atom": 0, "magnetic_order": "none"}, "notes_on_the_results": {"notes": ["Charges from +2 to −2 were calculated, in a supercell of 105 atoms whose images lie 9.6 Å apart. There, at one mean-value k-point, away from Γ, VASP relaxed 13 defect structures with PBEsol, and then, with r²SCAN, the best at each charge that the defect held. A relaxation stops, often at its first step in the second functional, once it is predicted to gain under 4 meV more in the first or 8 meV in the second, and that gain is counted. One that runs out of steps may have up to 50 meV left. The size correction (after Kumagai and Oba) uses a static permittivity of 9.4 to 12.5 by axis. Of three sites it is on the one that is lowest at a charge of +2, by 0.39 and 0.78 eV in PBEsol. Its other charges were started only there, and on another site its levels may differ. Of the four sites that O has, only three were calculated.", "Aligned by the mean electrostatic potential, HSE06's valence-band top lies 0.81 eV below r²SCAN's, and its conduction-band bottom 0.44 eV above r²SCAN's, whose gap is 5.15 eV with the supercell's settings. Unless it is said below, a deep level stays put while those edges move, so its depth changes by that edge's shift.", "The level (+2/0) takes more than one electron at once (negative U), and there the charge +1 lies 0.65 eV higher.", "At a charge of +2, one As atom nearby moves 1.2 Å away from the site, and then has 4 O at 1.65 to 1.86 Å. At a charge of 0, its nearest As (at first 1.69 Å away) moves about 0.3 Å inwards. At a charge of −2, one O atom nearby moves 1.5 Å, to lie between two empty sites, and then has 1 Zr at 1.86 Å and 1 Sr at 2.32 Å.", "At a charge of −2, but for the move of the conduction-band bottom to HSE06's, electrons are bound hardly more deeply than in the perfect crystal, if at all, and may lie on the host. So that charge isn't counted. Whether a charge more negative than 0 is stable isn't known, since that turns on an energy that this method can't give.", "These numbers aren't settled, and are only for information. With the Fermi level at the valence-band top, the formation energy came out at 6.66 eV at a charge of −1 and 10.40 eV at −2. Counted from the valence-band top, the runs put the level (0/−2) at 4.52 eV.", "O₂ is taken as no richer than at 1000 K and 1 bar, and all else is at 0 K. With the Fermi level less than 1.90 eV above the valence-band top its energy is below zero, so it would form until it had pushed the Fermi level back.", "Only the nearest neighbours are listed, so longer bonds may be left out. HSE06 often makes so wide a gap too narrow, by a few tenths of an eV or, in the widest, by over 2 eV, so levels may lie further from one edge or both than is given, and one just inside the true gap may be missed. The edges' error also passes into the formation energies of charged states, and of those with a shallow or localised carrier."]}, "run_times": {"this_property": ["Our DFT code, r²SCAN single point (35 atoms, 16 k-points): 10 s on 4 vCPUs (AMD EPYC).", "Our DFT code, HSE06 single point with band energies (35 atoms, 16 k-points, bands at 2 k-points): 2.6 min on 16 vCPUs (AMD EPYC).", "Our DFT code, r²SCAN single point with band energies (35 atoms, 50 k-points, bands at 4 k-points): 12 s on 16 vCPUs (AMD EPYC).", "Our DFT code, r²SCAN DFPT Γ-point phonons, permittivity and Born charges with their ground state (35 atoms, 16 k-points, further k-points of its own for the field's response): 83 s on 16 vCPUs (AMD EPYC).", "pydefect, finite-size charge corrections, 14 runs: 2 to 5 s each on 4 vCPUs, summing to 39 s.", "Its runs, timed or not, include those on the perfect crystal, and any on an element, but not those behind its hull of competing phases."]}}